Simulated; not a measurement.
{"formula": "Y2ScAu2", "space_group": "P4/mbm", "property": "electric field gradients and quadrupole couplings", "method": {"name": "r²SCAN", "program": "dft", "known_error": "These runs use the DFT code's usual PAW data, as the ground state did."}, "notes": ["The gradients are for atoms at rest. Vzz is the tensor's principal value of largest size. A coupling is the size of eQVzz/h, for the isotope's tabulated quadrupole moment Q (Stone, IAEA, INDC(NDS)-0833, 2021).", "Spin–orbit coupling is left out, which can move the gradients at and beside Au. In our tests it moved some heavy elements' by next to nothing, and Bi's in Bi₂Se₃ by over half.", "The gradients are those of the magnetic state, whose order, uneven filling of the orbitals or slight distortion can give a site a gradient or an asymmetry that the structure's symmetry forbids. Where it makes a site's atoms differ, the largest is given. An NQR line leaves out the hyperfine field of that order, which would split it.", "The remaining notes are on the crystal's structure and ground state.", "r²SCAN can give a metal moments that are too large, or that the real one lacks, and can choose the wrong order."], "caution": "Some of these results are doubtful; see the notes after them.", "structure": {"cell": {"a": 7.94, "c": 3.827}, "sites": [["Y", "4g", 0.1638, 0.6638, 0], ["Sc", "2b", 0, 0, 0.5], ["Au", "4h", 0.3647, 0.8647, 0.5]], "relaxed_in": "r²SCAN", "starting_structure": "a calculated one from the Alexandria database"}, "values": {"sites": {"Y": {"Vzz_1e21_V_per_m2": 3.36, "asymmetry": 0.94}, "Sc": {"Vzz_1e21_V_per_m2": 2.25, "asymmetry": 0.0, "isotope": "45Sc", "quadrupole_coupling_size_MHz": 12.0, "highest_NQR_line_MHz": 2.56}, "Au": {"Vzz_1e21_V_per_m2": 25.6, "asymmetry": 0.0, "Vzz_axis": "along c", "isotope": "197Au", "quadrupole_coupling_size_MHz": 338, "highest_NQR_line_MHz": 169}}}, "ground_state": {"method": "r²SCAN", "program": "dft", "energy_above_hull_meV_per_atom": 79, "magnetic_order": "ferromagnetic"}, "notes_on_the_results": {"notes": ["By Löwdin's projections in the DFT code, Au's d orbitals hold 9.57 electrons, and dxy + dx²−y² − (dxz + dyz)/2 − dz² is −0.01, with z along the axis of Vzz. These counts move charge from anions to cations, so they compare only between sites with like neighbours, and to about 0.03 electron. A positive imbalance makes Vzz more positive, but uneven p orbitals, which aren't counted, often outweigh it.", "The gradient at Au is less sure than the known error says. Those of linear gold(I) were 11 to 38% too small, and those of square-planar gold(III) up to 1.9 mm/s off, most of all where the measured one is near zero.", "At Y and Sc, a coarser mesh of k-points may change the gradient by up to a quarter, or by 0.04 × 10²¹ V/m² where it is small.", "Where the asymmetry is near 1, Vzz's sign and axis say little."]}, "run_times": {"this_property": ["r²SCAN single point with electric field gradients (10 atoms, 1,664 k-points, spin-polarised): 84 s on 16 vCPUs (Intel Xeon).", "r²SCAN single point with electric field gradients on a coarser k-mesh as a check (10 atoms, 792 k-points, spin-polarised): 4.9 min on 4 vCPUs (Intel Xeon).", "r²SCAN single point (10 atoms, 448 k-points, spin-polarised): 28 s on 16 vCPUs (Intel Xeon).", "Together these used 49 vCPU-minutes."]}}